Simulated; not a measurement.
{"formula": "Ge", "crystal": "Ge", "space_group": "Fd-3m", "property": "how much a point defect lowers the lattice thermal conductivity", "of": {"defect": "P between the atoms", "charge": 1, "unpaired_electrons": 0, "masses_amu": {"P": 31.0}, "1e20_per_cm3_as_percent_of_the_atoms": 0.23}, "series": ["Defects between the atoms in Ge, at a charge of +1, as scatterers of heat", "P between the atoms in Ge, at each charge, as a scatterer of heat", "P between the atoms in different crystals, at a charge of +1, as a scatterer of heat"], "method": {"programs": "VASP 6.6.1 for the forces, phono3py 4.13 for three-phonon scattering and the Boltzmann equation, FourPhonon 1.3 for four-phonon scattering, and our own scripts for the sum over the three lowest branches, isotope scattering (by Tamura's formula), relaxations, force constants and T-matrix", "steps": ["The defect's spin and starting structure were taken from a separate search of ours in VASP, among several structures. By that search's energies in r²SCAN, set against HSE06's band edges, this is its stable charge for Fermi levels from 0 to 0.37 eV above the valence-band top, in a gap of 0.76 eV.", "It was relaxed in r²SCAN in supercells of 64 and 216 sites, and from r²SCAN's structure in HSE06 and in PBEsol in 64, each at that method's own lattice constants, in a uniform background charge. Since one k-point can distort a defect in the small supercell, r²SCAN relaxed it there with 4 symmetric ones, and the force that one alone then leaves was taken out of the other two methods' first relaxations. Its distances and stretching constants are given for the large supercell in r²SCAN, and for the small one in the other two.", "In each of those, force constants were calculated for the guest and its first neighbours, and for any far-moved or spin-bearing atoms and their neighbours, by moves of ±0.02 Å, with symmetry used for equivalent atoms. In r²SCAN's small supercell that was done for the nearest 18 atoms, out to about the second neighbours, and every method takes the outer ones' part from there. HSE06 and PBEsol take the change from the small supercell to the large one from r²SCAN. Further out, to about 11 Å, the change in the force constants comes from the defect's strain and the pure crystal's third-order constants.", "Each phonon's rate of scattering is the T-matrix's, which holds to all orders for one defect in an endless crystal (after Mingo and others, 2010). It's averaged over the defect's orientations, multiplied by the concentration, and added to the phonon's other rates. A rate that is given for a frequency is a weighted mean over the phonons within about 12% of it, each scaled to it as the fourth power (or within about 20% and as the square, for the pure crystal's). So near a sharp resonance it can be far from the rate at that very frequency. Mass and bonds interfere, so their separate parts don't add up to the whole. A resonance here is a frequency at which one scattering channel's phase shift rises through an odd multiple of π/2, where that channel scatters as strongly as it can. It may be sharp or very broad, and is counted only if the shift goes on by at least 0.1π before it falls back. The shifts are found with the crystal's spectrum smoothed over about 0.2% of its highest frequency, so a resonance that needs a sharper feature of that spectrum, such as a flat band's edge, isn't counted. In 200 tests on coarser grids of frequencies and wavevectors, 96% gave the same result within 3%. In the others the lowest resonance moved by up to 60%, or was found on only one grid.", "The pure crystal was relaxed in each method, at 0 K and with no thermal expansion. HSE06's was relaxed in r²SCAN with the hybrid's change in the forces and stress added, as found in a supercell of 64 atoms.", "Its harmonic force constants come from moving each atom by ±0.02 Å, in r²SCAN in a supercell of 216 atoms. HSE06's and PBEsol's are those, plus the method's own difference from r²SCAN in 64 atoms. Each supercell has one k-point, away from Γ, and a cutoff of 420 eV. The host's Ge has its d shell in the PAW core.", "Its third- and fourth-order constants were fitted to the forces in small, randomly shaken supercells, in r²SCAN and in PBEsol. HSE06 has no fit of its own. It takes r²SCAN's, with the third order multiplied by 1.01, the ratio of the two methods' cubic forces in one shaken supercell.", "The conductivity is the lattice's alone, with three-phonon, four-phonon and natural isotope scattering, and is a mean over directions unless one is named. Relaxation times were summed over a mesh of 29,791 wavevectors, except in the three lowest branches, which our own script summed over 6,000 distinct ones that crowd towards Γ. There the three- and four-phonon rates are interpolated, with the three-phonon ones near Γ calculated on meshes two and four times as fine. For longer waves than were calculated, both are taken to fall as the square of the frequency. What the full solution of the Boltzmann equation adds to the relaxation times' result was taken from a mesh of 9,261 wavevectors, and the tunnelling between branches was added."], "known_error": "This method missed our pass mark against measurements at 300 K. For 11 impurities that give few free carriers, r²SCAN's added thermal resistivity is typically off by a factor of 1.6, either way, where the mark was 1.5. The worst three are off by 2.5 to 3, and the conductivity itself typically by 22%. Of 21 pairs of their samples that differ clearly, 15 are in the right order. A twelfth impurity gave no result. No interstitial is in that check. It's much worse for dopants that give free carriers. For five in Si, 3C-SiC and GaN, the measured added resistivity is typically four times r²SCAN's, and can be far more, probably because the carriers' own scattering is left out. So these values aren't those of a crystal with that many free carriers. The change in the force constants is cut off beyond the nearest atoms, in every method alike. Against r²SCAN's own forces for a frozen sound wave, on ten dopants, that put the bonds' part of the scattering off by about 10% in the middle of the acoustic band, and by a typical factor of 1.5 (2.7 at worst) at the lowest frequencies tested, either way. Against published calculations of 12 defects, r²SCAN's added resistivity is within 40% for nine. For three shallow dopants it's about two to four times smaller than theirs, which we haven't explained."}, "results": {"r²SCAN": {"mean_conductivity_at_300_K_without_free_carriers_W_per_m_K": {"pure": 57.9, "1e17 per cm³": 57.4, "1e18 per cm³": 53.8, "1e19 per cm³": 40.6, "1e20 per cm³": 18.9, "1e21 per cm³": 5.0}, "defects_per_cm3_that_lower_it_by": {"a tenth": 1.6e+18, "half": 3.5e+19}, "with_1e20_defects_per_cm3": {"fall_at_300_K_percent": 67, "added_thermal_resistivity_at_300_K_m_K_per_kW": 36, "conductivity_at_300_K_with_part_of_the_scattering_W_per_m_K": {"the change of the bonds alone, as if the guest had no mass": 19.0}, "other_conductivities_W_per_m_K": {"at 200 K": {"pure": 90.7, "with_defects": 23.1}, "at 400 K": {"pure": 42.4, "with_defects": 16.1}, "at 600 K": {"pure": 27.0, "with_defects": 12.4}, "with boundaries that limit free paths to 20 nm, at 300 K": {"pure": 8.64, "with_defects": 6.27}, "with boundaries that limit free paths to 100 nm, at 300 K": {"pure": 19.9, "with_defects": 10.6}, "with boundaries that limit free paths to 1000 nm, at 300 K": {"pure": 37.5, "with_defects": 13.9}}, "below_which_half_of_the_heat_is_carried_by_relaxation_times_at_300_K": {"frequency_THz": {"pure": 1.7}, "free_path_nm": {"pure": 270}}, "mean_scattering_rates_of_phonons_at_300_K_per_ns": {"0.5 THz": {"in_the_pure_crystal": 0.72}, "1 THz": {"in_the_pure_crystal": 3.2}, "1.5 THz": {"by_the_defects": 57, "by_their_bonds_alone": 54, "in_the_pure_crystal": 8.7}, "2 THz": {"by_the_defects": 87, "by_their_bonds_alone": 91, "in_the_pure_crystal": 21}, "3 THz": {"by_the_defects": 73, "by_their_bonds_alone": 73, "in_the_pure_crystal": 58}, "4 THz": {"by_the_defects": 62, "by_their_bonds_alone": 34, "in_the_pure_crystal": 55}}}, "lowest_resonance": {"frequency_THz": 1.1}, "the_guest's_neighbours": [{"to": "1 Ge", "distance_Å": 2.21, "stretching_constant_eV_per_Å2": 13.6}, {"to": "2 Ge", "distance_Å": 2.34, "stretching_constant_eV_per_Å2": 7.0}, {"to": "2 Ge", "distance_Å": 2.99, "stretching_constant_eV_per_Å2": 1.2}, {"to": "1 Ge", "distance_Å": 3.26, "stretching_constant_eV_per_Å2": 0.3}], "principal_stiffnesses_against_moving_that_atom_alone_eV_per_Å2": {"P": [6.1, 12.0, 15.2]}}, "HSE06": {"mean_conductivity_at_300_K_without_free_carriers_W_per_m_K": {"pure": 63.6, "1e17 per cm³": 63.1, "1e18 per cm³": 59.2, "1e19 per cm³": 44.5, "1e20 per cm³": 20.5, "1e21 per cm³": 5.47}, "defects_per_cm3_that_lower_it_by": {"a tenth": 1.6e+18, "half": 3.4e+19}, "with_1e20_defects_per_cm3": {"fall_at_300_K_percent": 68, "added_thermal_resistivity_at_300_K_m_K_per_kW": 33, "conductivity_at_300_K_with_part_of_the_scattering_W_per_m_K": {"the change of the bonds alone, as if the guest had no mass": 20.7}, "other_conductivities_W_per_m_K": {"at 200 K": {"pure": 99.6, "with_defects": 25.1}, "at 400 K": {"pure": 46.5, "with_defects": 17.4}, "at 600 K": {"pure": 29.7, "with_defects": 13.5}, "with boundaries that limit free paths to 20 nm, at 300 K": {"pure": 8.86, "with_defects": 6.42}, "with boundaries that limit free paths to 100 nm, at 300 K": {"pure": 20.7, "with_defects": 10.9}, "with boundaries that limit free paths to 1000 nm, at 300 K": {"pure": 39.8, "with_defects": 14.5}}, "below_which_half_of_the_heat_is_carried_by_relaxation_times_at_300_K": {"frequency_THz": {"pure": 1.7}, "free_path_nm": {"pure": 320}}, "mean_scattering_rates_of_phonons_at_300_K_per_ns": {"0.5 THz": {"in_the_pure_crystal": 0.64}, "1 THz": {"in_the_pure_crystal": 2.8}, "1.5 THz": {"by_the_defects": 63, "by_their_bonds_alone": 66, "in_the_pure_crystal": 8.0}, "2 THz": {"by_the_defects": 86, "by_their_bonds_alone": 89, "in_the_pure_crystal": 18}, "3 THz": {"by_the_defects": 73, "by_their_bonds_alone": 73, "in_the_pure_crystal": 58}, "4 THz": {"by_the_defects": 62, "by_their_bonds_alone": 37, "in_the_pure_crystal": 53}}}, "lowest_resonance": {"frequency_THz": 1.1}, "the_guest's_neighbours": [{"to": "1 Ge", "distance_Å": 2.21, "stretching_constant_eV_per_Å2": 13.7}, {"to": "2 Ge", "distance_Å": 2.34, "stretching_constant_eV_per_Å2": 7.1}, {"to": "2 Ge", "distance_Å": 2.93, "stretching_constant_eV_per_Å2": 1.4}, {"to": "1 Ge", "distance_Å": 3.17, "stretching_constant_eV_per_Å2": 0.4}], "principal_stiffnesses_against_moving_that_atom_alone_eV_per_Å2": {"P": [6.3, 12.3, 15.3]}}, "PBEsol": {"mean_conductivity_at_300_K_without_free_carriers_W_per_m_K": {"pure": 48.4, "1e17 per cm³": 47.9, "1e18 per cm³": 44.8, "1e19 per cm³": 34.2, "1e20 per cm³": 16.7, "1e21 per cm³": 4.88}, "defects_per_cm3_that_lower_it_by": {"a tenth": 1.5e+18, "half": 3.8e+19}, "with_1e20_defects_per_cm3": {"fall_at_300_K_percent": 66, "added_thermal_resistivity_at_300_K_m_K_per_kW": 39, "conductivity_at_300_K_with_part_of_the_scattering_W_per_m_K": {"the change of the bonds alone, as if the guest had no mass": 16.4}, "other_conductivities_W_per_m_K": {"at 200 K": {"pure": 77.1, "with_defects": 21.0}, "at 400 K": {"pure": 35.0, "with_defects": 14.0}, "at 600 K": {"pure": 21.8, "with_defects": 10.5}, "with boundaries that limit free paths to 20 nm, at 300 K": {"pure": 7.3, "with_defects": 5.38}, "with boundaries that limit free paths to 100 nm, at 300 K": {"pure": 16.0, "with_defects": 8.88}, "with boundaries that limit free paths to 1000 nm, at 300 K": {"pure": 30.3, "with_defects": 11.7}}, "below_which_half_of_the_heat_is_carried_by_relaxation_times_at_300_K": {"frequency_THz": {"pure": 1.4}, "free_path_nm": {"pure": 370}}, "mean_scattering_rates_of_phonons_at_300_K_per_ns": {"0.5 THz": {"in_the_pure_crystal": 0.77}, "1 THz": {"in_the_pure_crystal": 3.5}, "1.5 THz": {"by_the_defects": 42, "by_their_bonds_alone": 53, "in_the_pure_crystal": 12}, "2 THz": {"by_the_defects": 69, "by_their_bonds_alone": 69, "in_the_pure_crystal": 34}, "3 THz": {"by_the_defects": 74, "by_their_bonds_alone": 75, "in_the_pure_crystal": 80}, "4 THz": {"by_the_defects": 15, "by_their_bonds_alone": 50, "in_the_pure_crystal": 99}}}, "lowest_resonance": {"frequency_THz": 1.0}, "the_guest's_neighbours": [{"to": "1 Ge", "distance_Å": 2.26, "stretching_constant_eV_per_Å2": 10.9}, {"to": "2 Ge", "distance_Å": 2.37, "stretching_constant_eV_per_Å2": 6.3}, {"to": "2 Ge", "distance_Å": 2.81, "stretching_constant_eV_per_Å2": 1.4}, {"to": "1 Ge", "distance_Å": 2.98, "stretching_constant_eV_per_Å2": 0.6}], "principal_stiffnesses_against_moving_that_atom_alone_eV_per_Å2": {"P": [4.9, 10.4, 11.5]}}}, "structure": {"host": {"cell_in_Å": {"r²SCAN": {"a": 5.68}, "HSE06": {"a": 5.675}, "PBEsol": {"a": 5.701}}, "sites_in_r²SCAN": [["Ge", "8a", 0.125, 0.125, 0.125]], "origin_choice": 2, "starting_structure": "a measured one from the Crystallography Open Database"}, "the_guest's_place_in_r²SCAN_as_fractions_of_the_cell": [0.726, 0.349, 0.726], "nearby_atoms_in_r²SCAN_in_Å_from_the_guest_with_x_along_a_and_y_in_the_plane_of_a_and_b": [["P", 0.0, 0.0, 0.0], ["Ge", -0.52, -2.08, -0.52], ["Ge", 0.91, 0.43, -2.12], ["Ge", -2.12, 0.43, 0.91], ["Ge", 2.38, 1.7, -0.6], ["Ge", -0.6, 1.7, 2.38], ["Ge", 0.86, 3.03, 0.86], ["Ge", 2.22, -1.28, 2.22], ["Ge", 1.01, -3.08, 1.01], ["Ge", 3.67, 0.15, 0.82], ["Ge", 0.82, 0.15, 3.67], ["Ge", -0.63, 1.67, -3.51], ["Ge", -3.51, 1.67, -0.63], ["Ge", -2.12, -2.87, -2.12], ["Ge", -2.01, 3.04, -2.01], ["Ge", -3.37, -1.29, 2.22], ["Ge", 2.22, -1.29, -3.37]]}, "notes": {"on all the methods": ["These values are for this defect alone, spread at random, with no clusters or precipitates. The higher concentrations may be far more than the crystal can dissolve.", "A charged defect comes with free carriers or with other defects that balance its charge, and their own scattering is left out, as is any heat that carriers conduct. For a shallow dopant, the free carriers can scatter more than the dopant does.", "Spin–orbit coupling is left out.", "In r²SCAN, the added resistivity at 1e20 per cm³ changes by 2% without the finest mesh of wavevectors, by relaxation times, and by 1.8% if the second neighbours' own force constants come from the strain alone.", "In the small supercell, one k-point leaves a force of up to 0.34 eV/Å in r²SCAN on the structure that was relaxed with several. So the defect feels its periodic images strongly there, and the other methods' differences from r²SCAN are less sure.", "The pure crystal's band gap closes, or nearly so, at Γ in PBEsol. The supercells' k-points avoid Γ, and have a gap.", "The pure crystal's own force constants and scattering rates were calculated once beforehand, in 178 core-hours, which the runs below leave out.", "VASP prints its BRMIX warning once in a charged cell's first, rough run, since that starts from neutral atoms' density. That one is harmless."], "on r²SCAN": ["One distortion of the atoms around the defect is nearly unstable, with 4.8% of its stiffness in the pure crystal. Small errors in the force constants then matter much, so these values are rough.", "Left free, it lost some of the symmetry of r²SCAN's structure in the small supercell, but gained only 9 meV by that. The single k-point lacks that symmetry too and is the likely cause, so it was relaxed again with the symmetry held, and that is the structure used."], "on HSE06": ["Left free, it lost some of the symmetry of r²SCAN's structure in the small supercell, but gained under 1 meV by that. The single k-point lacks that symmetry too and is the likely cause, so it was relaxed again with the symmetry held, and that is the structure used."], "on PBEsol": ["An atom beside the defect is held so loosely that it would move by 0.19 Å (root mean square) along its softest direction at 300 K, against 0.09 Å in the pure crystal. Harmonic force constants describe that poorly, so these values are rough.", "Force constants that should be equal differ from their mean by up to 0.33 eV/Å², or 3% of a host atom's stiffness, so they are rough.", "Relaxed with one k-point, it left r²SCAN's structure. So it was relaxed again with 4 symmetric ones, from both structures. The lower result is used, or that from r²SCAN's if they lie within 3 meV. That structure lies within 0.23 Å of r²SCAN's."]}, "run_times": ["r²SCAN relaxation in VASP, 4 runs (65 to 217 atoms): 643 to 1,818 s each on 32 vCPUs (AMD EPYC).", "r²SCAN relaxation in VASP (65 atoms): 76 s on 16 vCPUs (AMD EPYC).", "r²SCAN force constants in VASP, 2 runs (65 atoms): 1,069 to 4,002 s each on 16 vCPUs (AMD EPYC).", "the change in the force constants, and the supercell's stability, 6 runs: 1 to 3 s each on 4 vCPUs (AMD EPYC, Intel Xeon).", "r²SCAN force constants in VASP, 12 runs (217 atoms): 976 to 2,259 s each on 32 vCPUs (AMD EPYC, Intel Xeon).", "the change in the force constants, matched between the supercells, 3 runs: 1 to 2 s each on 4 vCPUs (AMD EPYC, Intel Xeon).", "the T-matrix, and the Boltzmann equation in phono3py, 3 runs: 268 to 377 s each on 16 vCPUs (AMD EPYC, Intel Xeon).", "the scattering's phase shifts, for any resonances, 3 runs: 71 to 76 s each on 16 vCPUs (AMD EPYC).", "HSE06 relaxation in VASP, 2 runs (65 atoms): 416 to 422 s each on 16 vCPUs (AMD EPYC, Intel Xeon).", "HSE06 force constants in VASP, 3 runs (65 atoms): 885 to 2,087 s each on 16 vCPUs (AMD EPYC).", "PBEsol relaxation in VASP, 6 runs (65 atoms): 32 to 365 s each on 16 vCPUs (AMD EPYC, Intel Xeon).", "PBEsol force constants in VASP, 2 runs (65 atoms): 735 to 1,383 s each on 16 vCPUs (AMD EPYC, Intel Xeon).", "PBEsol relaxation in VASP, 3 runs (65 atoms): 161 to 520 s each on 32 vCPUs (AMD EPYC, Intel Xeon)."]}